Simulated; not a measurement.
{"formula": "K2AgMnCl5", "space_group": "Cmc2_1", "property": "orbital make-up of the electronic states", "method": {"name": "r²SCAN+U+rVV10 (U = 1.7 eV on Mn), with Löwdin's projections of the states", "program": "our DFT code", "known_error": "In our tests on eleven compounds of Cr to Ni, VASP's U, which acts on other orbitals than our DFT code's, gave the d states 1 to 9 points more of the valence edge, in one made the lowest empty state another band's, and moved the d states' centre up by up to 0.4 eV and the anion's p down by up to 0.6 in the five where those were compared, while another choice of orbitals often changes a share by 10 to 60% of itself."}, "notes": ["Our DFT code projects the states on free atoms' orbitals, made orthogonal by Löwdin's method, and our own script averages over energy, so counts and shares are approximate.", "A shell's centre is the mean energy of the middle 80% of its filled states, over all its element's atoms, and its marks are the means around their 10% and 90% points. Its count includes its share of the bonds, so a formally empty shell has one too.", "Energies are from the valence-band top, and states are counted down to −12 eV, or −17 for K 3p and Cl 3p. A shell may have gaps between its marks, so its centre is a mean and needn't be a level. Weight in a distant band can pull a mark far out, and the centre too.", "The U lowers the filled states of the shell that it acts on and raises the empty ones, so these figures depend on its size.", "The shares of the highest filled and the lowest empty state are means over any states that are degenerate with them. Those within 0.3 eV can differ, since a flatter band nearby can outweigh that state.", "The remaining notes are on the crystal's structure and ground state.", "In our tests on five chlorides and bromides, the gap in r²SCAN with a U was up to 1.5 eV too narrow.", "r²SCAN+U+rVV10 can choose the wrong magnetic order, or give one to a crystal that really has none."], "caution": "Some of these results are doubtful; see the notes after them.", "structure": {"cell": {"a": 4.188, "b": 18.137, "c": 11.844}, "sites": [["K", "4a", 0, 0.1267, 0], ["K", "4a", 0, 0.1092, 0.3721], ["Ag", "4a", 0, 0.2275, 0.6718], ["Mn", "4a", 0, 0.4112, 0.2127], ["Cl", "4a", 0, 0.0372, 0.6396], ["Cl", "4a", 0, 0.3177, 0.0436], ["Cl", "4a", 0, 0.2968, 0.3287], ["Cl", "4a", 0, 0.3657, 0.6846], ["Cl", "4a", 0, 0.4807, 0.3887]], "relaxed_in": "r²SCAN+U+rVV10 (U = 1.7 eV on Mn)", "starting_structure": "a calculated one from the Alexandria database"}, "values": {"filled_shells": {"K 3p": {"electrons_per_atom": 6.0, "centre_eV": -11.77, "lower_mark_eV": -11.9, "upper_mark_eV": -11.6}, "Ag 4d": {"electrons_per_atom": 9.9, "centre_eV": -1.63, "lower_mark_eV": -3.1, "upper_mark_eV": -0.2}, "Mn 3d": {"electrons_per_atom": 5.2, "centre_eV": -2.93, "lower_mark_eV": -4.1, "upper_mark_eV": -0.9}, "Cl 3p": {"electrons_per_atom": 5.7, "centre_eV": -2.11, "lower_mark_eV": -3.8, "upper_mark_eV": -0.5}}, "shares_within_0.3_eV_of_the_valence_band_top_percent": {"Cl 3p": 54, "Ag 4d": 37, "Mn 3d": 7, "the rest": 2}, "shares_within_0.3_eV_of_the_conduction_band_bottom_percent": {"Cl 3p": 12, "Mn 3d": 5, "the rest": 82}, "shares_of_the_highest_filled_state_percent": {"Cl 3p": 58, "Ag 4d": 33, "Mn 3d": 8, "the rest": 2}, "shares_of_the_lowest_empty_state_percent": {"Cl 3p": 9, "Mn 3d": 2, "Ag 4d": 1, "the rest": 88}}, "ground_state": {"method": "r²SCAN+U+rVV10", "program": "our DFT code", "energy_above_hull_meV_per_atom": 32, "magnetic_order": "antiferromagnetic"}, "notes_on_the_results": {"notes": ["The highest energy at which K 3p holds most of the states is −11.61 eV, and the next band begins 7.20 eV above that.", "The rest of the states lies in shells that aren't named, such as most elements' outer s, or in no orbital, as between the atoms. At the conduction-band bottom it is so large that the named shells are a poor description. Most metals' empty p shells aren't projected on, so their neighbours' counts and shares take in part of that weight.", "The remaining notes are on the crystal's structure and ground state.", "The crystal's relaxation moved far from the starting structure."]}, "run_times": {"this_property": ["Our DFT code, r²SCAN+U+rVV10 single point with density of states (36 atoms, 3×3×3 k-mesh, 210-point k-mesh for the density of states, spin-polarised): 11 min on 16 vCPUs (Intel Xeon)."]}}